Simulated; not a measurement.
{"formula": "Pd8Ga2As", "space_group": "C2/m", "property": "relaxed structure and formation energy", "method": {"name": "r²SCAN", "program": "dft", "known_error": "On alloys and other crystals with few anions or none in our tests, it missed measured formation enthalpies by 0.05 eV per atom and volumes by 1.5% on average. Its competing phases and elements may have used any of our builds. Put on one zero, their energies agreed within 0.13 meV per atom in nine of ten, but about one magnetic run in fifty ended in another state."}, "notes": ["A learned potential took the relaxation's first steps, and DFT finished it. No distortion of lower symmetry was looked for, except any that an order of spins or orbitals brings, so the crystal may be unstable against one.", "The hull is built from a list of measured and predicted phases of these elements, in the same method. Most of those were relaxed by a learned potential and then loosely by DFT, which in a few left the potential's cell as it was.", "In our tests the cohesive energies of 22 transition metals missed by 0.4 eV per atom on average, and a compound carries its elements' errors in proportion.", "The states at the Fermi level are averaged over about 0.1 eV.", "A label such as Pd1 counts that element's sites, in the structure's order.", "Our list of phases has no other structure of this formula, so none was compared."], "structure": {"cell": {"a": 15.237, "b": 4.108, "c": 5.581, "beta": 106.71}, "sites": [["Pd", "4i", 0.0982, 0, 0.4431], ["Pd", "4i", 0.1571, 0, 0.9652], ["Pd", "4i", 0.2892, 0, 0.6944], ["Pd", "4i", 0.4752, 0, 0.234], ["Ga", "4i", 0.3167, 0, 0.283], ["As", "2a", 0, 0, 0]], "relaxed_in": "r²SCAN", "before_relaxation": {"source": "a calculated one from the Alexandria database", "space_group": "C2/m", "cell": {"a": 15.257, "b": 4.165, "c": 5.646, "beta": 106.82}, "sites": [["Pd", "4i", 0.0987, 0, 0.4439], ["Pd", "4i", 0.1574, 0, 0.9637], ["Pd", "4i", 0.2914, 0, 0.6974], ["Pd", "4i", 0.4766, 0, 0.2338], ["Ga", "4i", 0.3171, 0, 0.2839], ["As", "2a", 0, 0, 0]]}}, "values": {"formation_energy_eV_per_atom": -0.484, "energy_above_hull_meV_per_atom": 21, "cohesive_energy_eV_per_atom": 4.24, "band_gap_eV": 0.0, "states_at_fermi_level_per_eV_per_atom": 0.32, "unenhanced_sommerfeld_coefficient_mJ_per_K2_per_mol_of_atoms": 0.74, "density_g_per_cm3": 10.58, "volume_Å3_per_atom": 15.21, "magnetic_order": "none", "dimensions_of_bonding": 3, "is_polar": false, "nearest_neighbours_Å": {"Pd–Ga": 2.45, "Pd–As": 2.46}, "neighbours": {"Pd1": "1 As at 2.50 Å, 2 Ga at 2.66 Å and 10 Pd at 2.79 to 3.23 Å", "Pd2": "1 As at 2.46 Å, 3 Ga at 2.57 Å and 7 Pd at 2.76 to 3.05 Å", "Pd3": "3 Ga (1 at 2.45 and 2 at 2.64 Å) and 8 Pd at 2.76 to 2.98 Å", "Pd4": "1 Ga at 2.51 Å, 2 As at 2.52 Å and 8 Pd at 2.80 to 3.14 Å", "Ga": "9 Pd at 2.45 to 2.66 Å", "As": "8 Pd (2 at 2.46, 2 at 2.50 and 4 at 2.52 Å) [AsPd₈ cube]"}, "shortest_distances_of_other_pairs_Å": {"Ga–Ga": 3.83}, "lowest_mixture_of_other_formulas": [{"formula": "Pd5GaAs", "space_group": "P4/mmm", "share_of_atoms": 0.538, "formation_energy_eV_per_atom": -0.504, "structure_is_from": "the Materials Project"}, {"formula": "Pd13Ga5", "space_group": "C2/m", "share_of_atoms": 0.378, "formation_energy_eV_per_atom": -0.558, "structure_is_from": "the Materials Project"}, {"formula": "Pd5As", "space_group": "C2/m", "share_of_atoms": 0.084, "formation_energy_eV_per_atom": -0.273, "structure_is_from": "the Materials Project"}], "energy_above_that_mixture_meV_per_atom": 21}, "notes_on_the_results": {"notes": ["The formation energy is relative to fcc Pd (ferromagnetic in r²SCAN, unlike the real metal; the moments lower that metal by about 10 meV per Pd atom), α-Ga and black As (not its usual form).", "The relaxed crystal is itself among the listed phases, one from Alexandria.", "No lower state came from starting with parallel spins."]}, "run_times": {"relaxation_and_ground_state": ["The learned potential PET-MAD, first guess at the structure, which DFT may not use (11 atoms): 12 s on 4 vCPUs (Intel Xeon).", "r²SCAN single point, 2 runs (11 atoms): 19 s (72 k-points, spin-polarised) and 19 s (200 k-points, light settings) on 4 vCPUs (AMD EPYC).", "r²SCAN single point, 3 runs (11 atoms): from 10 s (200 k-points, spin-polarised, light settings) to 19 s (576 k-points) on 16 vCPUs (AMD EPYC), summing to 40 s.", "r²SCAN relaxation (11 atoms, 243 k-points, 7 steps): 16 s on 16 vCPUs (AMD EPYC).", "r²SCAN single point with band energies (11 atoms, 280 k-points, bands at 372 k-points): 21 s on 16 vCPUs (AMD EPYC).", "Together these used 24 vCPU-minutes."]}}